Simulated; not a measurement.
{"material": "amorphous As₁₅Ge₈S₆₈Te₉", "family": "infrared chalcogenide glasses", "design": {"base": "S", "second": "As", "second_percent": 15, "third": "Ge", "third_percent": 8, "fourth": "Te", "fourth_percent": 9}, "nominal_atomic_percent": {"As": 15.0, "Ge": 8.0, "S": 68.0, "Te": 9.0}, "method": "A learned potential (a NEP) cooled 6 melts of about 100 atoms (starting temperature 1200 K) at 0.7 K/ps, under 0.3 GPa, and another, PET-MAD, annealed them. r²SCAN+rVV10 then relaxed each glass's atoms and volume at 0 K. The melts were cooled under a load, which was chosen to bring six trial glasses near their measured densities. So fast a quench leaves more disorder than a real glass has, and the composition may really crystallise or unmix. The cells were relaxed in r²SCAN+rVV10 at one k-point, without spin, first by VASP and then more tightly by our DFT code, which moved a cell's atoms by up to 0.39 Å. The density, the neighbours, the spectrum and HSE06's levels are our DFT code's, of the cells as it left them. The moduli, the formation energy and any dielectric constant are VASP's, of the cells as VASP had left them. A cell counts as relaxed if no force is over 0.15 eV/Å. A learned potential proposes how the ions follow a strain or a field, and directions in which it slides are pinned. That can leave one cell's modulus a fifth too high. The moduli are Voigt's averages, an upper bound. Neighbours are counted within 0.4 Å of the sum of their covalent radii but not across four-membered rings, and their means are over the atoms. The mean bond length averages each kind of bond's median. The formation energy is from the elements' crystals and molecules, whose runs had their own cutoff and k-meshes, with no correction. The electrons' responses are plain r²SCAN's. The spectrum is our DFT code's, of independent electrons on a 2×2×2 mesh, with the empty bands raised by HSE06's shift. Tauc's line is fitted where α is 100,000 to 400,000 per cm. The index is at 1550 nm, from that spectrum alone. The index leaves out the defects' absorption, below the Tauc gap or under 0.25 eV in r²SCAN. From that cut up to the foot of the range of Tauc's fit, or to 0.2 eV above the cut if that is higher, ε₂ is capped by a curve of Tauc's form, (1 − cut/E)², which is scaled to meet the spectrum there, so that ε₂ falls to zero with no step. That shape is a choice. The index's standard error holds the cut and the cap still. A nearly gapless cell's index can be a fifth from the others'. The gap between a cell's HSE06 levels is left out where its gap at Γ in r²SCAN+rVV10 is under 0.25 eV, as such a cell may have a lower state with spin. In plain r²SCAN the mean gap of the cells whose HSE06 gaps are given is 0.83 eV at Γ, but 0.77 eV on the spectrum's mesh, so a gap at Γ can overstate a cell's band gap.", "check_against_measurements": {"summary": "Against measurements on chalcogenide films and glasses, this method's mean error, and its root-mean-square error in a change, were: density 3% low and 4% (32 cases, and 1 with no value); Young's modulus 14% low and 20% (32 cases); index 7% high and 11% (18 cases); dielectric constant κ 4% high and 24% (8 cases, and 2 with no value); Tauc gap 22% low and 29% (27 cases). Over amorphous materials of all sorts, they were 1% high and 2% for 50 bond lengths, and 1% high and 13% for 53 coordination numbers. Between like materials the Tauc gap did no better than predicting no change. There were too few cases to judge dielectric constant κ. No formation energy or thermal conductivity was compared. The check didn't have the cap on the spectrum, or our DFT code's relaxation, spectra and levels, so the errors with those are untested.", "properties": {"density": {"bar": "met", "least_change_taken_as_resolved": "10%"}, "Young's modulus": {"bar": "missed, with an error in a change of 20%, against a bar of 13% and 44% for predicting no change", "least_change_taken_as_resolved": "22%"}, "refractive index": {"bar": "missed, with an error in a change of 11%, against a bar of 3.5% and 22% for predicting no change", "least_change_taken_as_resolved": "13%"}, "mean bond length": {"bar": "missed, with an error in a change of 2.7% among films, against a bar of 2% and 22% for predicting no change", "least_change_taken_as_resolved": "4%"}, "mean coordination number": {"bar": "missed, with an error in a change of 13% (15% among films), against a bar of 10% and 69% for predicting no change", "least_change_taken_as_resolved": "17%"}}, "failed": {"Tauc gap, between like materials": "an error in a change of 29%, against a bar of 9% and 24% for predicting no change"}}, "density_g_per_cm3": {"mean": 3.039, "standard_error": 0.01, "cells": 6}, "youngs_modulus_gpa": null, "refractive_index": {"mean": 2.402, "standard_error": 0.011, "cells": 6}, "static_dielectric_constant": {"mean": 8.802, "standard_error": 1.053, "cells": 3}, "tauc_gap_ev": {"mean": 1.819, "standard_error": 0.046, "cells": 6}, "mean_coordination": {"mean": 2.317, "standard_error": 0.007, "cells": 6}, "mean_bond_length_angstrom": {"mean": 2.261, "standard_error": 0.002, "cells": 6}, "formation_energy_ev_per_atom": {"mean": -0.048, "standard_error": 0.003, "cells": 6}, "reuss_lower_bound_on_youngs_modulus_gpa": null, "neighbours": {"As": {"S": {"number": 2.944, "median_distance_angstrom": 2.29}, "Te": {"number": 0.056, "median_distance_angstrom": 2.702}}, "Ge": {"S": {"number": 4.0, "median_distance_angstrom": 2.233}}, "S": {"As": {"number": 0.65, "median_distance_angstrom": 2.29}, "Ge": {"number": 0.471, "median_distance_angstrom": 2.233}, "S": {"number": 0.627, "median_distance_angstrom": 2.056}, "Te": {"number": 0.235, "median_distance_angstrom": 2.442}}, "Te": {"As": {"number": 0.093, "median_distance_angstrom": 2.702}, "S": {"number": 1.778, "median_distance_angstrom": 2.442}, "Te": {"number": 0.333, "median_distance_angstrom": 2.765}}}, "spectrum": {"note": "Near and below the gap it includes the defect states that so fast a quench leaves. There one cell's transition can dominate, and so coarse a mesh can exaggerate it. Points that those lowest transitions dominate are left out.", "photon_energy_ev": [1.3, 1.8, 2.3, 2.8, 3.3, 3.8, 4.3, 4.8], "epsilon_2": [0.265, 0.513, 1.247, 2.71, 4.399, 5.73, 6.323, 6.38]}, "each_cells_hse06_gap_between_levels_at_gamma_ev": [1.373, null, 1.832, 1.368, 1.331, 0.539], "hse06_shift_of_the_spectrum_ev": 0.555, "each_cells_refractive_index": [2.381, 2.423, 2.369, 2.44, 2.412, 2.389], "notes_on_the_results": {"why_null": "Values of youngs_modulus_gpa and reuss_lower_bound_on_youngs_modulus_gpa that aren't known to be sound are left out.", "remarks": ["Cell 2 gave no response to a field. As VASP had left it, its gap in r²SCAN is under 0.25 eV, which is too narrow for a finite field.", "Cell 6 gave no elastic constants. The learned potential, which proposes the ions' moves, kept sliding into other minima.", "HSE06's highest filled and lowest empty levels at Γ may be a defect's.", "HSE06's shift is how much further apart it puts the six levels on each side of the gap, on average, than r²SCAN does.", "Tauc's line is fitted to the cells' mean r²SCAN spectrum of independent electrons, raised by HSE06's shift, where α is 100,000 to 400,000 cm⁻¹.", "The cells that have a spectrum have a mean density of 3.039 g/cm³.", "The index depends on the place and the shape of its cut. With a linear ramp from 0.2 eV below the cut to 0.2 eV above it, in place of the cap, it would be 2.422."]}, "run_times": ["melt and quench on a learned NEP in LAMMPS, and an anneal on PET-MAD-S 1.6, 6 runs (97 to 103 atoms): 1,048 to 1,669 s each on 4 vCPUs (AMD EPYC).", "r²SCAN+rVV10 relaxation in our DFT code, 6 runs (97 to 103 atoms): 61 to 111 s each on 8 vCPUs (AMD EPYC, Intel Xeon).", "r²SCAN optical spectrum and HSE06 levels in our DFT code, 6 runs (97 to 103 atoms): 66 to 192 s each on 16 vCPUs (AMD EPYC, Intel Xeon)."]}